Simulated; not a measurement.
{"formula": "Y2FeRu3", "space_group": "R-3m", "property": "optical response and colour of a metal", "method": {"name": "r²SCAN", "program": "dft", "known_error": "In our tests on 21 metals, its reflectance near 633 nm missed the measured one by 4 percentage points in the median, but by 19 to 28 in copper, TiN and AuAl₂, and in an earlier test by 38 in VN."}, "notes": ["The spectrum is that of independent particles, without local fields or spin–orbit coupling. The free electrons' damping isn't calculated, but taken as 0.1 eV. The transitions between bands are smeared by 0.1 eV, and their lifetimes, which would smooth peaks and dips, are left out.", "A reflectance is a flat surface's at normal incidence, and the colour is that of its mirror reflection in daylight. They and ε are means over polarisations. The film is free-standing and has that mean ε, and the sunlight is AM1.5G. The sphere is far smaller than the wavelength, and a value for a range is a mean over photon energy.", "These are the figures of the magnetic order that is given, and can change much with that order. The plasma energy and colour can be far off if the moments are false.", "The lowest plasmon is taken as the first energy at which ε₁ rises through zero with an ε₂ under 2, or under 5 if that zero is sharp. The strongest peak of energy loss can lie far higher. Over 8 eV ε₁ often grazes zero, so the plasmon can be many eV wide, and another zero could have counted. Its energy hasn't been tested against measurement.", "The remaining notes are on the crystal's structure and ground state.", "r²SCAN can give a metal moments that are too large, or that the real one lacks, and can choose the wrong order."], "structure": {"cell": {"a": 5.368, "c": 12.565}, "sites": [["Y", "6c", 0, 0, 0.3752], ["Fe", "3a", 0, 0, 0], ["Ru", "9d", 0.5, 0, 0.5]], "relaxed_in": "r²SCAN", "starting_structure": "a calculated one from the Alexandria database"}, "values": {"unscreened_plasma_energy_of_free_electrons_eV": 3.7, "least_unscreened_plasma_energy_over_polarisations_eV": 3.1, "polarisation_of_plasmon_and_onset": "across c", "lowest_plasmon_eV": 9.71, "interband_onset_eV": null, "reflectance_percent": {"450 nm": 60, "550 nm": 65, "633 nm": 66, "650 nm": 67}, "permittivity_at_633_nm": {"ε1": -9.9, "ε2": 29}, "interband_ε2": {"0.5 eV": 76, "0.75 eV": 66, "1 eV": 59, "1.25 eV": 53, "1.5 eV": 45, "2 eV": 28, "3 eV": 15, "5 eV": 7.3}, "plasmonic_quality_−ε1/ε2_at_633_nm": 0.34, "colour_CIELAB": {"L*": 84, "a*": 0, "b*": 4, "C*": 4}, "sunlight_absorbed_by_an_opaque_piece_percent": 34, "daylight_through_a_10_nm_film_percent": 16, "width_of_hyperbolic_range_eV": 0.0, "absorption_of_a_small_sphere_in_water_um2_per_um3": {"400 to 700 nm": 13, "700 to 1350 nm": 3.0}, "mean_interband_ε2_from_800_to_2500_nm": 59}, "ground_state": {"method": "r²SCAN", "program": "dft", "energy_above_hull_meV_per_atom": 0, "magnetic_order": "ferromagnetic"}, "notes_on_the_results": {"notes": ["The free electrons' plasma energy is 3.70 eV (4.0 across c and 3.1 along c). The plasmon is given for light polarised across c, where the crystal conducts best. That polarisation's ε₁ first rises through zero at 0.53 eV, but with an ε₂ of 82 that is too damped to count as a plasmon. The lowest zero that is sharp, or has little loss, is the plasmon at 9.71 eV.", "For light polarised across c, the ε₂ of the transitions between bands is already over 1 at 0.3 eV, the lowest energy that is looked at, so no onset is given. A clear window, in which it stays under 1 just above the plasmon, is looked for only where the plasmon lies under 5 eV.", "At 633 nm, depending on the polarisation, it reflects 68% across c and 63% along c, a contrast of 5 points.", "The absorption of a small sphere of it in water has no strong, clear peak between 0.5 and 5 eV, but rises to 74 μm² per μm³ by 5 eV. The sphere's plasmon needs ε₁ near −3.5 and a small ε₂.", "From 1.12 eV to 1.54 eV, ε₁ is negative for one polarisation and positive for another, and that is the widest of several such stretches. But to count as hyperbolic it has to be larger in size than ε₂ in both, and no such range is 0.05 eV wide. Within that stretch it comes nearest at 1.28 eV, where ε is −8.3 + 55i across c and 6.5 + 45i along c."]}, "run_times": {"this_property": ["r²SCAN single point with independent-particle optics (6 atoms, 1,024 k-points, 62 empty bands, k·p interpolation between the k-points, spin-polarised): 66 min on 4 vCPUs (AMD EPYC)."]}}